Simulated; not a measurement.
{"formula": "CaGeP2", "space_group": "I-42d", "property": "spin–orbit splittings at the band edges", "method": {"name": "r²SCAN with spin–orbit coupling", "program": "dft", "known_error": "In our tests on 11 semiconductors with no atom heavier than tellurium, r²SCAN's split-off energies were typically 5% under the measured ones (in Carrier and Wei, arXiv:cond-mat/0403409), while its gaps are usually too narrow, and its spin splittings have had only one test against measurement (Sakano et al., arXiv:1205.3005)."}, "notes": ["The bands, and so the gap, were made self-consistent with spin–orbit coupling, with no atom moved.", "Coordinates of k are in the reciprocal axes of the conventional cell."], "values": {"r²SCAN_gap_without_the_coupling_eV": 1.1, "r²SCAN_gap_with_the_coupling_eV": 1.1, "valence_top_at": "Γ", "conduction_bottom_at": "near k = (0.69, 0, 0)", "valence_spin_splitting_meV": 0, "valence_spin_splitting_coefficient_α_eV_Å": "under 0.05", "conduction_spin_splitting_meV": 5}, "structure": {"cell": {"a": 6.675, "c": 8.28}, "sites": [["Ca", "4a", 0, 0, 0], ["Ge", "4b", 0, 0, 0.5], ["P", "8d", 0.318, 0.25, 0.125]], "relaxed_in": "r²SCAN", "starting_structure": "a calculated one from the Alexandria database"}, "ground_state": {"method": "r²SCAN", "program": "dft", "energy_above_hull_meV_per_atom": 88, "magnetic_order": "none"}, "notes_on_the_results": {"notes": ["Without the coupling, neither edge is a threefold level that lies clear of the other bands, so no split-off energy is given.", "Spins at the valence edge: the band's two branches lie within 1 meV of each other. Near Γ they have no splitting that is linear in k, or one with a coefficient under 0.05 eV Å. The fit gives about 0.008, which is too small to be resolved here.", "Spins at the conduction edge: the band's two branches lie 4.8 meV apart. The edge is a valley away from the k-points at which time reversal makes them meet, so it has no linear coefficient.", "The remaining notes are on the crystal's structure and ground state.", "At its size, the gap in r²SCAN is typically 20 to 40% too narrow, by our tests, and can be under half the real one."]}, "run_times": {"this_property": ["r²SCAN+SOC single point with band energies (8 atoms, 75 k-points, with a search for the band edges over many further k-points): 14 s on 16 vCPUs (AMD EPYC)."]}}